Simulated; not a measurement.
{"formula": "YScN2", "space_group": "R-3m", "property": "lattice thermal conductivity", "of": {"temperature_K": 300}, "method": {"name": "the phonons' Boltzmann equation with three-phonon, four-phonon and isotope scattering, and wave-like tunnelling between branches, on forces from r²SCAN", "program": "The DFT code, phono3py 4.13 and FourPhonon 1.3, with our own scripts for the force constants", "known_error": "In our test of r²SCAN near 300 K on 44 crystals that are bonded in three dimensions, it lay typically 13% above single crystals' measured values and 50% above polycrystals', and one in ten was off by a factor of 2."}, "notes": ["Y and Sc are ordered here on sites with like surroundings, over which a real sample may mix them at random. The conductivity is the ordered model's. Scattering by disorder is left out, so the disordered alloy's may be several times lower, above all where it mixes unlike masses.", "The conductivity is a mean over directions, for the perfect lattice as it is at 0 K, whether or not that survives to this temperature.", "The force constants were fitted to the forces in 108 randomly displaced supercells, with Born charges found by perturbation theory with r²SCAN.", "The strongest bonds set the cubic forces' share, which says little of a loosely held atom.", "The carriers' medians are weighted by the heat that each mode carries, and that of the free path needn't be the product of the other two. These medians follow whichever modes still carry the heat, so more scattering can raise them.", "Branches are counted from the lowest at each wavevector.", "The phonons' mesh has 3,249 wavevectors, and a listed mode's share of the heat is that of all its equivalent wavevectors together. The modes nearest Γ also stand for the longer waves that the mesh misses, so their shares, and those of the lowest frequencies, depend on the mesh.", "Tunnelling between branches is in the conductivity, and is left out of the shares of the heat and of the medians.", "The grains' walls are taken to scatter every phonon. The values by axis within one grain have the bulk crystal's tunnelling.", "Wavevectors q are in the reciprocal axes of the conventional cell."], "caution": "The crystal's structure or ground state is in some doubt; see the notes after the results.", "values": {"conductivity_W_per_m_K": 15, "conductivity_by_axis_W_per_m_K": {"a": 15, "b": 15, "c": 14}, "isotopically_pure_conductivity_W_per_m_K": 15, "conductivity_in_100_nm_grains_W_per_m_K": 9.9, "conductivity_by_axis_within_one_100_nm_grain_W_per_m_K": {"a": 11, "b": 11, "c": 8.7}, "frequency_below_which_heat_is_carried_in_100_nm_grains_cm-1": {"50%": 160, "90%": 372}, "percent_of_heat_by_the_lowest_three_branches_in_100_nm_grains": 62, "lattice_thermal_diffusivity_mm2_per_s": 5.8, "isochoric_heat_capacity_MJ_per_m3_K": 2.55, "heat_carriers": {"median_free_path_nm": 30, "median_speed_km_per_s": 4.1, "median_lifetime_ps": 6.8, "percent_of_heat_capacity_that_carries_half_the_heat": 1.7}, "frequency_below_which_heat_is_carried_cm-1": {"50%": 118, "90%": 331}, "percent_of_heat_by_frequency_cm-1": {"0 to 50": 11, "50 to 100": 29, "100 to 150": 22, "150 to 200": 13, "200 to 250": 9, "250 to 300": 3, "300 to 350": 4, "350 to 400": 4, "over 400": 5}, "percent_of_heat_by_branch": {"1": 14, "2": 33, "3": 26, "4": 7, "5": 6, "6": 3, "7 to 12": 11}, "modes_that_carry_the_most_heat": [{"branch": 3, "at": "q = (1/19, 0, 0)", "equivalent_wavevectors": 6, "frequency_cm-1": 50, "speed_km_per_s": 8.2, "lifetime_ps": 35, "percent_of_heat": 3.9}, {"branch": 3, "at": "q = (0, 0, 1/3)", "equivalent_wavevectors": 2, "frequency_cm-1": 60, "speed_km_per_s": 8.7, "lifetime_ps": 71, "percent_of_heat": 3.9}, {"branch": 3, "at": "q = (0, 1/19, 1/3)", "equivalent_wavevectors": 6, "frequency_cm-1": 77, "speed_km_per_s": 8.2, "lifetime_ps": 22, "percent_of_heat": 2.3}, {"branch": 2, "at": "q = (1/19, 0, 1/3)", "equivalent_wavevectors": 6, "frequency_cm-1": 48, "speed_km_per_s": 5.0, "lifetime_ps": 57, "percent_of_heat": 2.3}, {"branch": 2, "at": "q = (0, 1/19, 1/3)", "equivalent_wavevectors": 6, "frequency_cm-1": 49, "speed_km_per_s": 5.1, "lifetime_ps": 53, "percent_of_heat": 2.3}, {"branch": 2, "at": "q = (1/19, 0, 0)", "equivalent_wavevectors": 6, "frequency_cm-1": 31, "speed_km_per_s": 4.9, "lifetime_ps": 52, "percent_of_heat": 2.1}, {"branch": 3, "at": "q = (1/19, 1/19, 1/3)", "equivalent_wavevectors": 12, "frequency_cm-1": 101, "speed_km_per_s": 7.6, "lifetime_ps": 11, "percent_of_heat": 1.6}, {"branch": 2, "at": "q = (1/19, 1/19, 0)", "equivalent_wavevectors": 6, "frequency_cm-1": 55, "speed_km_per_s": 4.9, "lifetime_ps": 43, "percent_of_heat": 1.4}], "heat_capacity_weighted_anharmonic_linewidth_percent_of_frequency": 1.8, "cubic_forces_at_classical_thermal_displacements_percent_of_harmonic": 11, "four_phonon_percent_of_heat_carrying_phonons_scattering": 6, "tunnelling_percent_of_conductivity": 2}, "structure": {"cell": {"a": 3.326, "c": 16.288}, "sites": [["Y", "3a", 0, 0, 0], ["Sc", "3b", 0, 0, 0.5], ["N", "6c", 0, 0, 0.2452]], "relaxed_in": "r²SCAN", "starting_structure": "a calculated one from the Materials Project"}, "ground_state": {"method": "r²SCAN", "program": "dft", "energy_above_hull_meV_per_atom": 59, "magnetic_order": "none"}, "notes_on_the_results": {"notes": ["The conductivity would be 7% higher without four-phonon scattering, and 1% higher in the relaxation-time approximation.", "Our own correction for the longest sound waves, which phono3py's mesh samples poorly, gives 10% of the conductivity.", "By the fitted force constants, the lowest optical mode at Γ is 167 cm⁻¹, moving the atoms mostly perpendicular to c, with 67% of its kinetic energy on Sc and 33% on Y; and the lowest mode of the waves that double the cell, at q = (0, 0, 3/2), is 112 cm⁻¹, moving the atoms mostly perpendicular to c, with 96% of its kinetic energy on Y.", "A separate calculation of its harmonic spectrum, by frozen waves, found no imaginary mode at its own wavevectors.", "The remaining notes are on the crystal's structure and ground state.", "In r²SCAN, a gap as narrow as this crystal's is often half the real one, or less."]}, "run_times": {"this_property": ["Drawing of randomly displaced supercells: 1 s on 4 vCPUs (AMD EPYC).", "r²SCAN single point, 106 runs: from 7 s (16 atoms, 100 k-points) to 40 s (32 atoms, 120 k-points) on 16 vCPUs (AMD EPYC), summing to 28 min.", "r²SCAN single point, 6 runs (16 atoms): from 14 s (4×4×4 k-mesh) to 20 s (80 k-points) on 4 vCPUs (AMD EPYC), summing to 1.8 min.", "r²SCAN DFPT permittivity and Born charges with their ground state (4 atoms, 500 k-points, 1,372-point k-mesh for the density and further k-points of its own for the field's response): 48 s on 4 vCPUs (AMD EPYC).", "phono3py and FourPhonon, phonon Boltzmann transport with three-phonon scattering and randomly sampled four-phonon processes, after a fit of force constants to given forces (4 atoms, 3,249 three-phonon q-points): 2.1 min on 16 vCPUs (AMD EPYC).", "Together these used 8.3 vCPU-hours."]}}